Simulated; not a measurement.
{"formula": "As4S3", "space_group": "Pnma", "property": "relaxed structure and formation energy", "method": {"name": "r²SCAN+rVV10", "program": "dft", "known_error": "On crystals of molecules or chains in our tests, it missed measured formation enthalpies by 0.07 eV per atom and volumes by 3% on average. Its competing phases and elements may have used any of our builds. Put on one zero, their energies agreed within 0.13 meV per atom in nine of ten, but about one magnetic run in fifty ended in another state."}, "notes": ["The hull is built from a list of measured and predicted phases of these elements, in the same method. Most of those were relaxed by a learned potential and then loosely by DFT, which in a few left the potential's cell as it was.", "The cohesive energy is relative to free atoms, and not to free molecules.", "A label such as As1 counts that element's sites, in the structure's order.", "The formation energy is relative to grey As and orthorhombic S₈.", "Our list of phases has no other structure of this formula, so none was compared.", "In a crystal of molecules, the gap in r²SCAN+rVV10 was typically 35 to 45% narrower than by G₀W₀ in our tests."], "values": {"formation_energy_eV_per_atom": -0.124, "energy_above_hull_meV_per_atom": 16, "cohesive_energy_eV_per_atom": 3.19, "band_gap_eV": 2.12, "gap_is_direct": true, "least_direct_gap_eV": 2.12, "density_g_per_cm3": 3.55, "volume_Å3_per_atom": 26.48, "magnetic_order": "none", "dimensions_of_bonding": 0, "is_polar": false, "nearest_neighbours_Å": {"As–S": 2.22}, "neighbours": {"As1": "1 S at 2.22 Å and 2 As at 2.49 Å", "As2": "3 S at 2.25 Å [AsS₃ trigonal pyramid]", "As3": "1 S at 2.22 Å and 2 As at 2.49 and 2.50 Å", "S1": "2 As at 2.22 and 2.25 Å (106° apart)", "S2": "2 As at 2.22 and 2.25 Å (106° apart)"}, "lowest_mixture_of_other_formulas": [{"formula": "As4S4", "space_group": "P2_1/c", "share_of_atoms": 0.857, "formation_energy_eV_per_atom": -0.163, "structure_is_from": "the Materials Project"}, {"formula": "As", "share_of_atoms": 0.143}], "energy_above_that_mixture_meV_per_atom": 16}, "measured": ["Measured at an unlisted temperature: a = 9.120 Å, b = 7.990 Å and c = 10.100 Å (Journal of the Chemical Society A: Inorganic, Physical, Theoretical, page 1800, 1970; COD 9012835). The relaxed volume is 0.8% larger. In the measured cell, the relaxed fractional coordinates put every atom within 0.05 Å of its measured place.", "Measured: density 3.6 g/cm³ (dimorphite II).", "Measured: density 3.55 g/cm³ (α-dimorphite, directly measured density).", "Measured: density 3.58 g/cm³ (dimorphite, measured density).", "Measured: volume 26.28 Å³/atom (diffraction).", "Measured: volume 26.08 Å³/atom (diffraction)."], "structure": {"cell": {"a": 9.148, "b": 7.949, "c": 10.197}, "sites": [["As", "4c", 0.02, 0.25, 0.0722], ["As", "4c", 0.1577, 0.25, 0.5593], ["As", "8d", 0.1483, 0.5929, 0.7805], ["S", "4c", 0.3963, 0.25, 0.6149], ["S", "8d", 0.1655, 0.0375, 0.4134]], "relaxed_in": "r²SCAN+rVV10", "before_relaxation": {"source": "a measured one from the Crystallography Open Database", "space_group": "Pnma", "cell": {"a": 9.12, "b": 7.99, "c": 10.1}, "sites": [["As", "4c", 0.0188, 0.25, 0.0697], ["As", "4c", 0.1575, 0.25, 0.5587], ["As", "8d", 0.1466, 0.5966, 0.7838], ["S", "4c", 0.3921, 0.25, 0.617], ["S", "8d", 0.1674, 0.0402, 0.4149]]}}, "notes_on_the_results": {"notes": ["DFT reaches this structure both by itself and after a learned potential has taken the relaxation's first steps. No distortion of lower symmetry was looked for, except any that an order of spins or orbitals brings, so the crystal may be unstable against one.", "Through their 1 S, As1 and As3 each share a corner with 1 As (As–S–As 106°). Through its 3 S, As2 shares corners with 3 As (As–S–As 106°).", "The strongest bonds, judged by their lengths, form separate As₄S₃ groups, and the shortest contact between those is As–S at 3.51 Å.", "No moments survive from a start with parallel spins.", "The band gap is direct, at Γ."]}, "run_times": {"relaxation_and_ground_state": ["r²SCAN+rVV10 single point, 2 runs (28 atoms, 3×3×3 k-mesh, spin-polarised): 42 to 46 s each on 4 vCPUs.", "r²SCAN+rVV10 relaxation, 2 runs (28 atoms): 12 s (54 k-points, 2 steps) and 42 s (3×3×3 k-mesh, 11 steps) on 16 vCPUs.", "r²SCAN+rVV10 relaxation, 2 runs (28 atoms): 29 s (3×3×3 k-mesh, 2 steps) and 31 s (12 k-points, 5 steps) on 4 vCPUs (Intel Xeon 6975P-C).", "r²SCAN+rVV10 single point with band energies (28 atoms, 3×3×3 k-mesh, bands at 47 k-points): 3 s on one H100 GPU.", "r²SCAN+rVV10 single point with band energies (28 atoms, 3×3×3 k-mesh, bands at 4 k-points): 27 s on 4 vCPUs (Intel Xeon 6975P-C).", "Together these used 26 vCPU-minutes and 3 s of an H100."]}}